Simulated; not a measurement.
{"formula": "TmN", "space_group": "Fm-3m", "property": "surface energy and band edges", "of": {"face": "(1 0 0)", "termination": "TmN, with TmN at 2.39 Å beneath it as cut"}, "method": {"name": "r²SCAN on a slab, with HSE06 for the band edges that are marked so", "program": "our DFT code", "known_error": "In our tests on ten faces, ionisation energies were on average 0.4 eV off in HSE06 and 0.8 in r²SCAN, and up to 1.1 and 1.7 too low (MgO), and seven faces' affinities 0.3 and 0.4 eV off on average, and up to 0.9 and 1.2; the surface energy is untested."}, "notes": ["The band edges are the crystal's own, and leave out the face's states in the gap.", "The cut breaks 17.5 Tm–N (2.39 Å) bonds per nm², for the two new faces together.", "The band edges leave out the 4f levels of Tm, which may really lie in the gap and set the ionisation energy or the affinity.", "The slab is bare and stoichiometric. A learned potential (PET-OMat) chose its cut and starting positions, from which r²SCAN relaxed it, with its middle held. A reconstruction may have been missed.", "The remaining notes are on the crystal's structure and ground state.", "Tm is calculated as trivalent, with its 4f electrons held in the core, so their moment and levels are left out. Its PAW file is pslibrary's, regenerated with an added f projector that was set by agreement with VASP.", "Tm's empty 4f level may really lie below the conduction band, and narrow the gap."], "values": {"surface_energy_J_per_m2": 1.27, "ionisation_energy_eV": 3.53, "electron_affinity_eV": 3.02, "ionisation_energy_hse06_eV": 3.85, "electron_affinity_hse06_eV": 2.85, "gap_at_face_eV": 0.4, "filled_surface_states_above_valence_top_eV": 0.11, "tensile_surface_stress_averaged_over_directions_N_per_m": 2.7, "outer_atoms_move_out_from_slab_middle_A": {"Tm": -0.06, "N": -0.1}}, "structure": {"cell": {"a": 4.783}, "sites": [["Tm", "4a", 0, 0, 0], ["N", "4b", 0.5, 0.5, 0.5]], "relaxed_in": "r²SCAN", "starting_structure": "a measured one from the Crystallography Open Database", "slab": {"atoms": 20, "thickness_A": 23.9, "surface_cell": {"a": 3.38, "b": 3.38, "gamma": 90.0}}}, "ground_state": {"method": "r²SCAN", "program": "our DFT code", "energy_above_hull_meV_per_atom": 0, "magnetic_order_without_4f_moments": "none"}, "notes_on_the_results": {"notes": ["The remaining notes are on the crystal's structure and ground state.", "At its size, the gap in r²SCAN is typically 20 to 40% too narrow, by our tests, and can be under half the real one."]}, "run_times": {"this_property": ["The learned potential PET-OMat, first guess at the structure, which DFT may not use (2 atoms): 10 s on 4 vCPUs (AMD EPYC).", "The learned potential PET-OMat, screening and relaxations of candidate slabs, 3 runs (at most 128 atoms): from 21 s (1 face) to 25 s (7 faces) on 16 vCPUs, summing to 70 s.", "Our DFT code, r²SCAN relaxation in a fixed cell (14 atoms, 49 k-points, cell with vacuum, 4 steps): 13 s on 4 vCPUs (AMD EPYC).", "Our DFT code, r²SCAN relaxation in a fixed cell, 7 runs (cell with vacuum): from 11 s (18 atoms, 35 k-points, 5 steps) to 25 s (48 atoms, 20 k-points, 4 steps) on 16 vCPUs (AMD EPYC), summing to 2.2 min.", "Our DFT code, r²SCAN single point, 12 runs: from 7 s (2 atoms, 1,215 k-points) to 34 s (36 atoms, 12 k-points, cell with vacuum) on 4 vCPUs (AMD EPYC), summing to 3.3 min.", "Our DFT code, r²SCAN single point, 4 runs (cell with vacuum): from 14 s (30 atoms, 36 k-points) to 24 s (48 atoms, 30 k-points) on 16 vCPUs (AMD EPYC), summing to 79 s.", "Our DFT code, r²SCAN single point with band energies, 4 runs (cell with vacuum): from 11 s (20 atoms, 81 k-points, bands at 28 k-points) to 45 s (48 atoms, 30 k-points, bands at 22 k-points) on 16 vCPUs (AMD EPYC), summing to 1.9 min.", "Our DFT code, r²SCAN single point with band energies, 2 runs (2 atoms, bands at 1 k-point): 4 s (9×9×9 k-mesh) and 5 s (8×8×8 k-mesh) on 4 vCPUs (AMD EPYC).", "Our DFT code, HSE06 single point, 5 runs: from 5 s (2 atoms, 8×8×8 k-mesh) to 15 min (36 atoms, 12 k-points, cell with vacuum) on 16 vCPUs, summing to 23 min.", "Together these used 8.2 vCPU-hours.", "These runs were for 4 cuts of its faces together."]}}